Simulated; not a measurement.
{"formula": "Rb2NaScSb2", "space_group": "Ibam", "property": "Mössbauer parameters", "of": {"nucleus": "121Sb"}, "method": {"name": "r²SCAN+rVV10", "program": "dft", "known_error": "In our tests its isomer shifts missed 16 measured ones by 0.5 mm/s on average, and its quadrupole couplings missed 83 measured ones of various elements, three of them Sb's, by 10% in the median."}, "notes": ["The parameters are for atoms at rest. Velocities are for the γ ray of 37.13 keV. The coupling is eQVzz, for the ground level's tabulated quadrupole moment Q of −543 mb (Stone, IAEA, INDC(NDS)-0833, 2021).", "The isomer shift is against InSb, from the density at the nucleus by a straight line that is fitted to the measured shifts of 16 sites. In our tests that line put InSb itself at +0.47 mm/s, and not at zero. How well it ranks similar crystals hasn't been tested.", "Spin–orbit coupling is left out, which can move the gradients at and beside Sb. In our tests it moved some heavy elements' by next to nothing, and Bi's in Bi₂Se₃ by over half.", "The remaining notes are on the crystal's structure and ground state.", "The gap in r²SCAN+rVV10 is typically 20 to 30% too narrow, by our tests."], "values": {"sites": {"Sb": {"isomer_shift_mm_per_s": 1.24, "quadrupole_coupling_mm_per_s": -3.63, "Vzz_1e21_V_per_m2": 8.28, "asymmetry": 0.04, "Vzz_axis": "at 87° to its shortest bond (to Sc)"}}}, "structure": {"cell": {"a": 7.317, "b": 16.482, "c": 7.222}, "sites": [["Rb", "8j", 0.2208, 0.1766, 0], ["Na", "4a", 0, 0, 0.25], ["Sc", "4b", 0.5, 0, 0.25], ["Sb", "8j", 0.2167, 0.4038, 0]], "relaxed_in": "r²SCAN+rVV10", "starting_structure": "a calculated one from the Alexandria database"}, "ground_state": {"method": "r²SCAN+rVV10", "program": "dft", "energy_above_hull_meV_per_atom": 0, "magnetic_order": "none"}, "notes_on_the_results": {"notes": ["By Löwdin's projections, Sb's valence shell holds 1.70 s and 4.53 p electrons, of which the p orbital along the axis of Vzz holds 1.51 electrons, and the two across it 1.51 each on average. These counts move charge from anions to cations, so they compare only between sites with like neighbours, and to about 0.03 electron. In our tests an imbalance of under 0.2 electron followed the gradient poorly. In a few test crystals an s electron was worth about −19 mm/s of shift, and a p electron +1."]}, "run_times": {"this_property": ["r²SCAN+rVV10 single point with electric field gradients (12 atoms, 96 k-points): 44 s on 4 vCPUs (Intel Xeon).", "r²SCAN+rVV10 single point (12 atoms, 96 k-points): 96 s on 4 vCPUs (Intel Xeon).", "Together these used 9.3 vCPU-minutes."]}}